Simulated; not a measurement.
{"formula": "Hf6NiBi2", "space_group": "P-62m", "property": "relaxed structure and formation energy", "method": {"name": "r²SCAN", "program": "our DFT code", "known_error": "On compounds other than oxides and halides in our tests, it missed measured formation enthalpies by 0.06 eV per atom and volumes by 1.6% on average. Its competing phases and elements may have used any of our builds. Put on one zero, their energies agreed within 0.13 meV per atom in nine of ten, but about one magnetic run in fifty ended in another state."}, "notes": ["A learned potential took the relaxation's first steps, and DFT finished it. No distortion of lower symmetry was looked for, except any that an order of spins or orbitals brings, so the crystal may be unstable against one.", "The values with spin–orbit coupling rest on a further run, with no atom moved. All the others leave it out. In our tests on six compounds, our DFT code and VASP differed by 0.01 eV per atom on average in the coupling's effect on the formation energy.", "The hull is built from a list of measured and predicted phases of these elements, in the same method. Most of those were relaxed by a learned potential and then loosely by DFT, which in a few left the potential's cell as it was.", "In our tests the cohesive energies of 22 transition metals missed by 0.4 eV per atom on average, and a compound carries its elements' errors in proportion.", "Without spin–orbit coupling, which lowers free atoms of Tl, Pb, Bi and Po, the cohesive energy is too high.", "The states at the Fermi level are averaged over about 0.1 eV.", "A label such as Hf1 counts that element's sites, in the structure's order.", "The formation energy is relative to hcp Hf, ferromagnetic fcc Ni and rhombohedral Bi.", "Our list of phases has no other structure of this formula, so none was compared.", "The relaxed crystal is itself among the listed phases, one from the Materials Project."], "structure": {"cell": {"a": 7.776, "c": 3.664}, "sites": [["Hf", "3f", 0.3904, 0, 0], ["Hf", "3g", 0.7653, 0, 0.5], ["Ni", "1a", 0, 0, 0], ["Bi", "2d", "1/3", "2/3", 0.5]], "relaxed_in": "r²SCAN", "before_relaxation": {"source": "a calculated one from the Materials Project", "space_group": "P-62m", "cell": {"a": 7.769, "c": 3.661}, "sites": [["Hf", "3f", 0.3892, 0, 0], ["Hf", "3g", 0.7658, 0, 0.5], ["Ni", "1a", 0, 0, 0], ["Bi", "2d", "1/3", "2/3", 0.5]]}}, "values": {"formation_energy_eV_per_atom": -0.308, "energy_above_hull_meV_per_atom": 0, "cohesive_energy_eV_per_atom": 5.57, "band_gap_eV": 0.0, "states_at_fermi_level_per_eV_per_atom": 0.56, "unenhanced_sommerfeld_coefficient_mJ_per_K2_per_mol_of_atoms": 1.32, "density_g_per_cm3": 13.39, "volume_Å3_per_atom": 21.32, "magnetic_order": "none", "formation_energy_with_spin_orbit_eV_per_atom": -0.29, "band_gap_with_spin_orbit_eV": 0.0, "states_at_fermi_level_with_spin_orbit_per_eV_per_atom": 0.57, "dimensions_of_bonding": 3, "is_polar": false, "nearest_neighbours_Å": {"Hf–Ni": 2.59, "Hf–Bi": 3.02}, "neighbours": {"Hf1": "4 Bi at 3.02 Å, 1 Ni at 3.04 Å and 8 Hf (4 at 3.22, 2 at 3.44 and 2 at 3.66 Å)", "Hf2": "2 Ni at 2.59 Å (90° apart), 2 Bi at 3.05 Å and 10 Hf at 3.16 to 3.66 Å", "Ni": "9 Hf (6 at 2.59 and 3 at 3.04 Å)", "Bi": "9 Hf (6 at 3.02 and 3 at 3.05 Å)"}, "shortest_distances_of_other_pairs_Å": {"Ni–Ni": 3.66, "Bi–Bi": 3.66}, "lowest_mixture_of_other_formulas": [{"formula": "Hf2Bi", "space_group": "C2/m", "share_of_atoms": 0.667, "formation_energy_eV_per_atom": -0.212, "structure_is_from": "the Materials Project"}, {"formula": "HfNi", "space_group": "Cmcm", "share_of_atoms": 0.222, "formation_energy_eV_per_atom": -0.5, "structure_is_from": "the Materials Project"}, {"formula": "Hf", "share_of_atoms": 0.111}], "energy_above_that_mixture_meV_per_atom": -56}, "notes_on_the_results": {"notes": ["No lower state came from starting with parallel spins."]}, "run_times": {"relaxation_and_ground_state": ["The learned potential PET-OMat, first guess at the structure, which DFT may not use (9 atoms): 12 s on 4 vCPUs (AMD EPYC).", "Our DFT code, r²SCAN single point, 5 runs (9 atoms): from 17 s (54 k-points, spin-polarised) to 31 s (250 k-points, spin-polarised, light settings) on 4 vCPUs, summing to 2.0 min.", "Our DFT code, r²SCAN relaxation, 2 runs (9 atoms, 6 steps): 35 s (250 k-points) and 81 s (686 k-points) on 4 vCPUs (Intel Xeon 6975P-C).", "Our DFT code, r²SCAN single point with band energies (9 atoms, 275 k-points, bands at 132 k-points): 83 s on 4 vCPUs (Intel Xeon Platinum 8175M).", "Our DFT code, r²SCAN single point with density of states (9 atoms, 128 k-points, 1,024-point k-mesh for the density of states): 22 s on 4 vCPUs (Intel Xeon 6975P-C).", "Our DFT code, r²SCAN+SOC single point with density of states (9 atoms, 128 k-points, 1,024-point k-mesh for the density of states): 60 s on 16 vCPUs (AMD EPYC).", "Together these used 40 vCPU-minutes."]}}